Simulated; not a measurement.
{"formula": "WPd2Au", "space_group": "R-3m", "property": "electric field gradients and quadrupole couplings", "method": {"name": "r²SCAN", "program": "our DFT code", "known_error": "These runs use's own PAW data, which differ from the ground state's."}, "notes": ["The gradients are for atoms at rest. Vzz is the tensor's principal value of largest size. A coupling is the size of eQVzz/h, for the isotope's tabulated quadrupole moment Q (Stone, IAEA, INDC(NDS)-0833, 2021).", "Spin–orbit coupling is left out, which can move the gradients at and beside W and Au. In our tests it moved some heavy elements' by next to nothing, and Bi's in Bi₂Se₃ by over half.", "We haven't compared a gradient at W with measurement, so the known error doesn't cover it."], "caution": "Some of these results are doubtful; see the notes after them.", "values": {"sites": {"W": {"Vzz_1e21_V_per_m2": 8.53, "asymmetry": 0.0}, "Pd": {"Vzz_1e21_V_per_m2": 5.64, "asymmetry": 0.0, "isotope": "105Pd", "quadrupole_coupling_size_MHz": 90.1, "highest_NQR_line_MHz": 27.0}, "Au": {"Vzz_1e21_V_per_m2": 13.3, "asymmetry": 0.0, "Vzz_axis": "along c", "isotope": "197Au", "quadrupole_coupling_size_MHz": 176, "highest_NQR_line_MHz": 87.8}}}, "structure": {"cell": {"a": 2.805, "c": 27.687}, "sites": [["W", "3a", 0, 0, 0], ["Pd", "6c", 0, 0, 0.2539], ["Au", "3b", 0, 0, 0.5]], "relaxed_in": "r²SCAN", "starting_structure": "a calculated one from the Alexandria database"}, "ground_state": {"method": "r²SCAN", "program": "our DFT code", "energy_above_hull_meV_per_atom": 88, "magnetic_order": "none"}, "notes_on_the_results": {"notes": ["By Löwdin's projections in our DFT code, Au's d orbitals hold 9.73 electrons, and dxy + dx²−y² − (dxz + dyz)/2 − dz² is −0.01, with z along the axis of Vzz. These counts move charge from anions to cations, so they compare only between sites with like neighbours, and to about 0.03 electron. A positive imbalance makes Vzz more positive, but uneven p orbitals, which aren't counted, often outweigh it.", "The gradient at Pd is what is left of large parts that cancel. In our repeats of gradients over 0.3 × 10²¹ V/m² that passed our other checks, our DFT code's and VASP's sizes differed by over a quarter at 3 of 36 sites of Pd.", "The gradient at Au is less sure than the known error says. Those of linear gold(I) were 11 to 38% too small, and those of square-planar gold(III) up to 1.9 mm/s off, most of all where the measured one is near zero.", "At W and Pd, a coarser mesh of k-points may change the gradient by up to a quarter, or by 0.04 × 10²¹ V/m² where it is small."]}, "run_times": {"this_property": ["Our DFT code, r²SCAN single point with electric field gradients (4 atoms, 16,000 k-points): 5.3 min on 4 vCPUs (Intel Xeon).", "Our DFT code, r²SCAN single point with electric field gradients on a coarser k-mesh as a check (4 atoms, 6,912 k-points): 89 s on 4 vCPUs (Intel Xeon).", "Our DFT code, r²SCAN single point (4 atoms, 3,456 k-points): 47 s on 4 vCPUs (Intel Xeon).", "Together these used 30 vCPU-minutes."]}}